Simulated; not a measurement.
{"formula": "C10H5F4MnO2", "space_group": "P-1", "property": "band gap", "method": {"name": "HSE06, without phonons or spin–orbit coupling, but for the values that name the coupling", "program": "dft", "known_error": "In our tests on crystals of molecules or rare-gas atoms, HSE06's gap was 2 to 4.6 eV narrower than our G₀W₀'s and 3.8 narrower than one measured band gap, though 0.3 above one edge of absorption."}, "notes": ["HSE06's band edges were sought on its k-mesh, at points where the ground state's bands lie at or near their edges, and where its own levels pointed to a narrower gap. So a place that symmetry doesn't fix is usually taken from those bands, and is only rough.", "Coordinates of k are in the reciprocal axes of the conventional cell."], "caution": "The crystal's structure or ground state is in some doubt; see the notes after the results.", "values": {"band_gap_eV": 4.76, "gap_type": "direct", "valence_top_at": "near k = (0, 0.25, 0.5)", "conduction_bottom_at": "near k = (0, 0.25, 0.5)", "least_direct_gap_eV": 4.76, "band_gap_with_spin_orbit_eV": 4.76}, "structure": {"cell": {"a": 6.407, "b": 6.671, "c": 11.462, "alpha": 82.24, "beta": 90.74, "gamma": 73.88}, "sites": [["Mn", "2i", 0.0359, 0.2392, 0.2237], ["H", "2i", 0.3038, 0.4787, 0.1004], ["H", "2i", 0.2999, 0.45, 0.3361], ["H", "2i", 0.3267, 0.098, 0.042], ["H", "2i", 0.3277, 0.0487, 0.4247], ["H", "2i", 0.3423, 0.8303, 0.2409], ["C", "2i", 0.0958, 0.9238, 0.6888], ["C", "2i", 0.1154, 0.7904, 0.8998], ["C", "2i", 0.1555, 0.552, 0.6883], ["C", "2i", 0.1602, 0.4574, 0.8043], ["C", "2i", 0.235, 0.5229, 0.5855], ["C", "2i", 0.3143, 0.3379, 0.1612], ["C", "2i", 0.3144, 0.3219, 0.2858], ["C", "2i", 0.3272, 0.136, 0.1304], ["C", "2i", 0.3266, 0.1104, 0.3326], ["C", "2i", 0.3346, -0.0051, 0.2358], ["O", "2i", 0.181, 0.0266, 0.6296], ["O", "2i", 0.2143, 0.8109, 0.9798], ["F", "2i", 0.0646, 0.2994, 0.8314], ["F", "2i", 0.1863, 0.6649, 0.4888], ["F", "2i", 0.3761, 0.3495, 0.5593], ["F", "2i", 0.3478, 0.3985, 0.8744]], "relaxed_in": "r²SCAN+rVV10", "starting_structure": "a measured one from the Crystallography Open Database"}, "ground_state": {"method": "r²SCAN+rVV10", "program": "dft", "energy_above_hull_meV_per_atom": 502, "band_gap_eV": 3.37, "magnetic_order": "none"}, "notes_on_the_results": {"notes": ["The valence bands are as high at the zone-boundary point k = (0, 0.5, 0), to within 0.01 eV.", "Spin–orbit coupling doesn't change the gap in r²SCAN on this structure, and so is taken not to change HSE06's.", "The remaining notes are on the crystal's structure and ground state.", "The crystal's relaxation moved far from the starting structure.", "Its volume ends 12% smaller and its cell's b ends 7% shorter than in the measured structure from which it began. The calculation leaves out thermal and zero-point expansion."]}, "run_times": {"this_property": ["HSE06 single point with band energies (44 atoms, 12 k-points, bands at 8 k-points): 25 s on 16 vCPUs (AMD EPYC).", "r²SCAN single point, 2 runs (44 atoms): 6 s (24 k-points) and 39 s (100 k-points) on 16 vCPUs.", "r²SCAN single point with band energies, 3 runs (44 atoms, 24 k-points): from 7 s (bands at 15 k-points) to 19 s (bands at 88 k-points) on 16 vCPUs, summing to 44 s.", "r²SCAN+SOC single point with band energies (44 atoms, 24 k-points, with a search for the band edges over many further k-points): 30 s on 16 vCPUs (AMD EPYC).", "Together these used 38 vCPU-minutes.", "Of these, the runs added for a study of the band edges with spin–orbit coupling (methods run: r²SCAN, r²SCAN+SOC) used 32 vCPU-minutes.", "A calculation may also rest on runs that weren't added for it."]}}